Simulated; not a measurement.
{"formula": "Na5Au3", "space_group": "I4/mcm", "property": "Bader charges", "method": {"name": "r²SCAN, with Bader's analysis of the density", "program": "our DFT code", "known_error": "In our tests on over 100 crystals, our DFT code's and VASP's mean charges of an element differed by 0.01 e in the median, and by about 0.3 e at most, in perchlorates, where our DFT code's match a calculation with all the electrons."}, "notes": ["Sites are numbered by element in the order of the structure's list, and are given only where an element's atoms differ by 0.05 e or more.", "A Bader charge is not an oxidation state: in a salt it's usually smaller, and in an alloy it also counts how the atoms share the space.", "Our own script averages the atoms' charges, and gives any maximum of the density on a bond between two like atoms of a non-metal or metalloid to those atoms.", "Electrons between the atoms, as in an electride, count as an atom's unless the density has a maximum there.", "The values leave out spin–orbit coupling."], "structure": {"cell": {"a": 11.632, "c": 5.452}, "sites": [["Na", "4b", 0, 0.5, 0.25], ["Na", "16k", 0.0824, 0.2181, 0], ["Au", "4a", 0, 0, 0.25], ["Au", "8h", 0.1615, 0.6615, 0]], "relaxed_in": "r²SCAN", "starting_structure": "a calculated one from the Alexandria database"}, "values": {"mean_charges_e": {"Na": 0.77, "Au": -1.29}, "charges_of_unlike_sites_e": {"Au1": -0.99, "Au2": -1.44}, "mean_basin_volumes_Å3": {"Na": 10.2, "Au": 44.4}}, "ground_state": {"method": "r²SCAN", "program": "our DFT code", "energy_above_hull_meV_per_atom": 27, "magnetic_order": "none"}, "run_times": {"this_property": ["Our DFT code, r²SCAN single point with Bader charges (16 atoms, 320 k-points): 15 s on 16 vCPUs (Intel Xeon)."]}}